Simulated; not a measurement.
{"formula": "Tb2Co2I", "space_group": "P6_3/mmc", "property": "surface energy and work function", "of": {"face": "(0 0 0 1)", "termination": "half a plane of I, with Tb at 2.46 Å beneath it as cut"}, "method": {"name": "r²SCAN on a slab", "program": "our DFT code", "known_error": "In our r²SCAN tests on four faces of Fe and Ni, work functions were 0.25 to 1.0 eV too low, and Fe's mean surface energy matched measurement; other magnets' are untested."}, "notes": ["The slab was started in the crystal's magnetic order, and no other was tried at the face.", "The surface stress is rough: in our test on one face of a metal, it went from 0.8 to 1.9 N/m with the mesh and the thickness.", "The moments are sizes, for each element's outermost atoms, however deep those lie. Each is within a sphere whose radius is about 0.4 of its atom's shortest bond, so a change in that bond at the face changes the value by that alone.", "The cut leaves half of one plane on each side, and a face that ends in a whole plane can have very different values.", "The cut breaks 21.8 Tb–I (3.37 Å) bonds per nm², for the two new faces together.", "The slab is bare and stoichiometric. A learned potential (PET-OMat) chose its cut and starting positions, from which r²SCAN relaxed it. A reconstruction may have been missed, and no other thickness was tried.", "The values leave out spin–orbit coupling.", "The remaining notes are on the crystal's structure and ground state.", "Tb is calculated as trivalent, with its 4f electrons held in the core, so their moment and levels are left out. Its PAW file is pslibrary's, regenerated with an added f projector that was set by agreement with VASP.", "The ground state's values with spin–orbit coupling are our DFT code's without it, plus the changes that VASP finds in r²SCAN, since our DFT code can't add it with our PAW files that hold 4f electrons in the core.", "r²SCAN can give a metal moments that are too large, or that the real one lacks, and can choose the wrong order."], "caution": "Some of these results are doubtful; see the notes after them.", "values": {"surface_energy_J_per_m2": 0.35, "work_function_eV": 3.51, "tensile_surface_stress_averaged_over_directions_N_per_m": 0.1, "outer_atoms_move_out_from_slab_middle_A": {"I": -0.16}, "moment_within_spheres_of_topmost_atoms_μB": {"Co": 1.64}, "their_moment_within_spheres_in_the_crystal_μB": {"Co": 1.66}}, "structure": {"cell": {"a": 3.988, "c": 16.987}, "sites": [["Tb", "4e", 0, 0, 0.105], ["Co", "4f", "1/3", "2/3", 0.5041], ["I", "2c", "1/3", "2/3", 0.25]], "relaxed_in": "r²SCAN", "starting_structure": "a calculated one from the Materials Project", "slab": {"atoms": 20, "thickness_A": 17.0, "surface_cell": {"a": 3.99, "b": 6.91, "gamma": 90.0}}}, "ground_state": {"method": "r²SCAN", "program": "our DFT code", "energy_above_hull_meV_per_atom": 0, "magnetic_order_without_4f_moments": "ferromagnetic", "kind_of_order_is_decided_in_this_method": false}, "notes_on_the_results": {"notes": ["The atoms of so soft a crystal can stay where the learned potential left them, with forces under the limit, so the outer atoms' moves are unsure.", "Another cut of this face gives 0.47 J/m², as the mean of its two sides.", "The remaining notes are on the crystal's structure and ground state.", "The magnetic order is undecided, since the lowest states are too close to rank with confidence."]}, "run_times": {"this_property": ["The learned potential PET-OMat, first guess at the structure, which DFT may not use (10 atoms): 8 s on 4 vCPUs (Intel Xeon).", "The learned potential PET-OMat, screening and relaxations of candidate slabs (at most 96 atoms, 13 faces): 2.1 min on 16 vCPUs (AMD EPYC).", "Our DFT code, r²SCAN relaxation in a fixed cell, 2 runs (spin-polarised, cell with vacuum, 5 steps): 33 s (10 atoms, 100 k-points) and 1.8 min (20 atoms, 60 k-points) on 16 vCPUs (AMD EPYC).", "Our DFT code, r²SCAN single point, 4 runs (spin-polarised): from 21 s (10 atoms, 784 k-points) to 3.5 min (20 atoms, 112 k-points, cell with vacuum) on 16 vCPUs (AMD EPYC), summing to 6.4 min.", "Together these used 2.9 vCPU-hours.", "These runs were for 2 cuts of its faces together."]}}